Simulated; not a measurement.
{"formula": "YCuS2", "space_group": "Pnma", "property": "quasiparticle band gap", "method": {"name": "G₀W₀ from r²SCAN with the DFT code's correction for the incomplete basis, without phonons or spin–orbit coupling, but for the values that name the coupling", "program": "The DFT code, with the basis correction from", "known_error": "In our tests on 40 compounds of Cu, G₀W₀ from r²SCAN with the basis correction and the self-energy's diagonal alone missed 26 measured band gaps by 0.3 eV on average (by 14% in the median) and by 0.8 at worst, and was too wide in 6 and too narrow in 20. It lay from 0.19 eV below to 0.78 eV above the 14 measured optical gaps, which excitons can lower, and differed from them by 7% in the median. Spin–orbit coupling was included in those tests."}, "notes": ["For the gap with spin–orbit coupling, each band edge is moved as the coupling moves it in r²SCAN.", "Excitons absorb light below this gap: by some tens of meV in a covalent semiconductor, by up to several tenths of an eV in an oxide, and by 1 to 4 eV where molecular ions or separate groups, such as NO₂⁻ or VO₄³⁻, hold them.", "Coordinates of k are in the reciprocal axes of the conventional cell."], "structure": {"cell": {"a": 13.454, "b": 3.946, "c": 6.245}, "sites": [["Y", "4c", 0.1345, 0.25, 0.0023], ["Cu", "4c", 0.4565, 0.25, 0.1218], ["S", "4c", 0.2979, 0.25, 0.2562], ["S", "4c", 0.4612, 0.25, 0.7461]], "relaxed_in": "r²SCAN", "starting_structure": "a measured one from the Crystallography Open Database"}, "values": {"band_gap_eV": 2.89, "gap_type": "indirect, but nearly direct", "valence_top_at": "Γ", "conduction_bottom_at": "near k = (0, 0, 0.25)", "least_direct_gap_eV": 2.92, "least_direct_gap_at": "Γ", "numerical_error_eV": 0.25, "quasiparticle_weight_at_valence_top": 0.72, "quasiparticle_weight_at_conduction_bottom": 0.78, "gap_between_the_same_states_in_r²SCAN_eV": 1.91, "gap_between_the_same_states_with_bare_exchange_eV": 10.8, "band_gap_with_spin_orbit_eV": 2.89, "least_direct_gap_with_spin_orbit_eV": 2.92}, "ground_state": {"method": "r²SCAN", "program": "dft", "energy_above_hull_meV_per_atom": 0, "band_gap_eV": 1.9, "magnetic_order": "none"}, "notes_on_the_results": {"notes": ["At their nearest, the two edges' k-points lie 0.25 Å⁻¹ apart.", "Other k-points, in another valley or along a flat band, lie so near an edge in energy that whether the gap is direct is too close to tell. Taken at face value, the conduction band is 0.03 eV higher at Γ than at a point near k = (0, 0, 0.25).", "On 18 k-points, with the screening and the empty bands cut off at 100 eV, G₀W₀'s gap is an unconverged 2.45 eV between the final edge states. Extrapolating the mesh, from 8 and 18 points, changes that by +0.01 eV. The DFT code's own correction for the incomplete basis, taken from two further runs on that finer mesh, one without it and one with it and with the program's own choice of bands and screening cutoff, changes it by +0.42 eV. An edge lies between the mesh's points, where the correction is interpolated. The numerical error is about ±0.25 eV, mostly from the basis. The basis's share of that error isn't measured for this crystal, but is taken as 40% of the correction, and at least 0.25 eV.", "The compact d levels of Cu converge very slowly with the basis in GW, so where they form a band edge, the gap rests on the DFT code's correction for that basis, and may be off by a few tenths of an eV.", "Spin–orbit coupling changes r²SCAN's gap by under 0.02 eV.", "As is usual, this G₀W₀ takes only the self-energy's diagonal, and linearises the quasiparticle equation. The weights Z are from the runs without the basis correction.", "The DFT code gives the quasiparticle levels and their correction for the basis, and our own scripts extrapolate them in k-points and interpolate them onto a denser mesh of k-points."]}, "run_times": {"this_property": ["G₀W₀@r²SCAN quasiparticle energies with their ground state (16 atoms, 8 k-points, 837 bands, 100 eV screening cutoff): 44 s on 4 vCPUs (AMD EPYC).", "G₀W₀@r²SCAN quasiparticle energies with their ground state (16 atoms, 18 k-points, 837 bands, 100 eV screening cutoff): 28 s on 16 vCPUs (AMD EPYC).", "r²SCAN single point with band energies, 2 runs (16 atoms, 30 k-points): 10 s (bands at 7 k-points) and 10 s (bands at 1 k-point) on 4 vCPUs (AMD EPYC).", "G₀W₀@r²SCAN quasiparticle energies without the basis correction, with their ground state (16 atoms, 18 k-points, 837 bands, 100 eV screening cutoff): 91 s on 4 vCPUs (Intel Xeon).", "G₀W₀@r²SCAN quasiparticle energies with the basis correction, with their ground state (16 atoms, 18 k-points, 515 bands, 100 eV screening cutoff): 71 s on 4 vCPUs (Intel Xeon).", "r²SCAN+SOC single point with band energies (16 atoms, 30 k-points, with a search for the band edges over many further k-points): 32 s on 16 vCPUs (AMD EPYC).", "Together these used 31 vCPU-minutes."]}}